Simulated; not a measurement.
{"formula": "SiSe2", "space_group": "I4/mcm", "property": "point defect", "of": {"defect": "Se vacancy"}, "method": {"name": "DD-RSH-CAM supercell at one k-point, with the atoms held where r²SCAN+rVV10 left them after a search in PBEsol, and corrected for its size", "program": "VASP 6.6.1, with our DFT code for the band gap and the permittivities, and pydefect 0.10.1 for the correction", "known_error": "Seven anion vacancies' levels were 0.2 eV from measured ones on average."}, "notes": ["Charges from +2 to −2 were calculated, in a supercell of 48 atoms whose images lie 11.8 Å apart. There, at one mean-value k-point, away from Γ, VASP relaxed twelve defect structures with PBEsol, and then, with r²SCAN+rVV10, the best at each charge that the defect held. A relaxation stops, often at its first step in the second functional, once it is predicted to gain under 4 meV more in the first or 8 meV in the second, and that gain is counted. One that runs out of steps may have up to 50 meV left. The size correction (after Kumagai and Oba) uses a static permittivity of 4.2 to 9.0 by axis.", "The remaining notes are on the crystal's structure and ground state.", "The gap in r²SCAN+rVV10 is typically 20 to 30% too narrow, by our tests."], "caution": "The crystal's structure or ground state is in some doubt; see the notes after the results.", "values": {"host_band_gap_eV": 3.28, "stable_charges": [0, -1], "transition_levels": [{"charges": "0/-1", "above_valence_band_eV": 3.03, "below_conduction_band_eV": 0.26}]}, "structure": {"cell": {"a": 7.822, "c": 5.91}, "sites": [["Si", "4b", 0, 0.5, 0.25], ["Se", "8h", 0.1573, 0.6573, 0]], "relaxed_in": "r²SCAN+rVV10", "starting_structure": "a calculated one from the Materials Project"}, "ground_state": {"method": "r²SCAN+rVV10", "program": "our DFT code", "energy_above_hull_meV_per_atom": 30, "magnetic_order": "none"}, "notes_on_the_results": {"notes": ["VASP then ran DD-RSH-CAM on three of the defect's structures and on the perfect cell, with the atoms held. Those are the states that were stable in r²SCAN or might become so, and the hybrid hasn't tested any other charge. The valence-band top is the perfect cell's highest level, moved by r²SCAN's step from its k-point to the true top, and the gap of 3.3 eV is DD-RSH-CAM's by our DFT code. DD-RSH-CAM's share of exact exchange falls from 100% at short range to 22% at long range, which is the inverse of the crystal's electronic permittivity, and is half way between at 0.4 Å.", "As the Fermi level rises through the gap, the defect's charge goes from 0 to −1. (0/−1) lies 3.03 eV above the valence-band top and 0.26 eV below the conduction-band bottom. No positive state was found to be stable in the gap.", "Counting from the valence-band top, the study from r²SCAN+rVV10's energies, in HSE06's gap of 2.5 eV, has (0/−1) at 2.33 eV. That puts (0/−1) 0.17 eV below HSE06's conduction-band bottom.", "At a charge of 0, its 2 nearest Si (at first 2.28 Å away) move about 0.05 Å inwards. At a charge of −1, with one unpaired electron and 88% of the atoms' spin on two Si and four Se, its 2 nearest Si (at first 2.28 Å away) move about 0.2 Å inwards.", "The remaining notes are on the crystal's structure and ground state.", "The crystal lies 30 meV per atom above another structure of this formula, one built by analogy with a form of SiS₂, in space group P2_1/c, whose strongest bonds, judged by their lengths, form layers."]}, "run_times": {"this_property": ["Our DFT code, r²SCAN DFPT permittivity and Born charges with their ground state (6 atoms, 96 k-points, further k-points of its own for the field's response): 28 s on 4 vCPUs (AMD EPYC).", "Our DFT code, RPA@r²SCAN dielectric matrix at one q-point with its ground state (6 atoms, 3 k-points, 754 empty bands, 150 eV screening cutoff): 6 s on 16 vCPUs (AMD EPYC).", "Our DFT code, DD-RSH-CAM single point (6 atoms, 45 k-points): 10 s on 16 vCPUs (AMD EPYC).", "Our DFT code, DD-RSH-CAM's screened stand-in single point with band energies (6 atoms, 45 k-points, bands at 3 k-points): 21 s on 16 vCPUs (AMD EPYC).", "Our DFT code, r²SCAN single point, 2 runs (6 atoms): 5 s (45 k-points) and 7 s (256 k-points) on 4 vCPUs (AMD EPYC).", "Our DFT code, r²SCAN single point with band energies, 3 runs (6 atoms, 45 k-points): from 5 s (bands at 25 k-points) to 10 s (bands at 60 k-points) on 4 vCPUs (AMD EPYC), summing to 22 s.", "Our DFT code, HSE06 single point with band energies (6 atoms, 45 k-points, bands at 3 k-points): 19 s on 16 vCPUs (Intel Xeon).", "Our DFT code, r²SCAN single point with band energies (6 atoms, 5×5×5 k-mesh, bands at 4 k-points): 5 s on 4 vCPUs (Intel Xeon).", "Our DFT code, r²SCAN DFPT Γ-point phonons, permittivity and Born charges with their ground state (6 atoms, 96 k-points, further k-points of its own for the field's response): 21 s on 16 vCPUs (Intel Xeon).", "pydefect, finite-size charge corrections, 13 runs: 2 to 3 s each on 4 vCPUs (Intel Xeon), summing to 27 s.", "Its runs, timed or not, include those on the perfect crystal, and the semilocal search for the defect's structures."]}}